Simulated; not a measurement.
{"formula": "Fe7Ni", "space_group": "Im-3m", "property": "plasma frequency and Fermi velocity", "method": {"name": "r²SCAN", "program": "The DFT code and BoltzTraP2 26.3.1", "known_error": "In our tests on 28 metals, its plasma frequencies missed the measured ones by 13% in the median and were mostly too high, most of all in the magnets Fe and FeSn, at 1.7 and 2.6 times the measured."}, "notes": ["BoltzTraP2 interpolated the bands from 84 irreducible k-points. The sums over the Fermi surface are at 300 K, without spin–orbit coupling. The plasma frequency is Drude's, unscreened. All electrons are taken to have one mean free path λ, which isn't calculated. Correlations that make electrons heavier are left out.", "These are the figures of the magnetic order that is given, and can change much with that order.", "The remaining notes are on the crystal's structure and ground state.", "r²SCAN puts the magnetic metals Cr, Fe and Co too low in energy beside many of their compounds, so one that has been made can seem unstable, most of all where that element is among its competing phases.", "r²SCAN can give a metal moments that are too large, or that the real one lacks, and can choose the wrong order."], "values": {"plasma_frequency_eV": 5.95, "rms_fermi_velocity_1e5_m_per_s": 7.37, "resistivity_times_mean_free_path_1e-16_ohm_m2": 12.2, "spin_polarisation_of_current_percent": 75}, "structure": {"cell": {"a": 5.706}, "sites": [["Fe", "6b", 0, 0.5, 0.5], ["Fe", "8c", 0.25, 0.25, 0.25], ["Ni", "2a", 0, 0, 0]], "relaxed_in": "r²SCAN", "starting_structure": "a calculated one from the Open Quantum Materials Database"}, "ground_state": {"method": "r²SCAN", "program": "dft", "energy_above_hull_meV_per_atom": 2, "magnetic_order": "ferromagnetic"}, "notes_on_the_results": {"notes": ["The mean plasma frequency is 5.56 eV for the majority spin and 2.13 eV for the minority spin, which add in squares. In these sums the two spins have 0.13 and 0.16 states per eV and atom, with root-mean-square velocities of 10.2 and 3.57 × 10⁵ m/s. With one relaxation time, the current's spin polarisation is 75%, in favour of the majority spin."]}, "run_times": {"this_property": ["r²SCAN single point with band energies, 2 runs (8 atoms, 10×10×10 k-mesh, spin-polarised): 16 s (bands at 47 k-points) and 21 s (bands at 84 k-points) on 4 vCPUs.", "r²SCAN single point with band energies (8 atoms, 10×10×10 k-mesh, bands at 320 k-points, spin-polarised): 17 s on 16 vCPUs (AMD EPYC).", "BoltzTraP2, band interpolation and Boltzmann transport, 2 runs (8 atoms): 28 s (19 bands, 84 irreducible k-points) and 36 s (21 bands, 47 irreducible k-points) on 4 vCPUs (Intel Xeon).", "Together these used 11 vCPU-minutes."]}}